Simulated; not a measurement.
{"formula": "Na4Al3Si3O12Cl", "space_group": "P-43n", "property": "infrared spectrum", "method": {"name": "r²SCAN, from the harmonic vibrations at Γ and the Born charges", "program": "dft", "known_error": "In our tests of r²SCAN on 200 measured infrared and Raman lines of 41 crystals, half of the frequencies were within 1.6% and nine in ten within 7%, soft ones worst, but no intensity was compared with a measurement."}, "notes": ["By symmetry, the optical modes are 4A1 + 10E, seen in Raman spectra alone; 18T2, seen in both Raman and infrared spectra; and 6A2 + 17T1, seen in neither.", "Only a few kinds of bond are examined in naming a mode's motion, so it may also stretch others.", "The lines are at their harmonic, transverse frequencies. Stability away from Γ wasn't calculated. Intensities are areas, averaged over directions and for a mole of the formula as it's written. A relative one has the largest as 100, and is null where symmetry forbids the line. Only the main shares of the kinetic energy are given.", "The remaining notes are on the crystal's structure and ground state.", "The gap in r²SCAN is typically 20 to 30% too narrow, by our tests."], "caution": "Some of these results are doubtful; see the notes after them.", "values": {"infrared_active_lines": 18, "strongest_line_cm-1": 970, "its_intensity_km_per_mol": 3987, "total_intensity_km_per_mol": 12506, "highest_polar_longitudinal_frequency_cm-1": 1071, "lines": [{"frequency_cm-1": 79, "symmetry": "T1", "relative_intensity": null, "raman_active": false, "kinetic_energy": "Cl 55%, Na 35%"}, {"frequency_cm-1": 94, "symmetry": "T1", "relative_intensity": null, "raman_active": false, "kinetic_energy": "O 43%, Na 37%"}, {"frequency_cm-1": 96, "symmetry": "T2", "relative_intensity": 3, "raman_active": true, "kinetic_energy": "O 43%, Cl 27%, Na 23%"}, {"frequency_cm-1": 111, "symmetry": "T2", "relative_intensity": 0, "raman_active": true, "kinetic_energy": "Cl 39%, O 35%"}, {"frequency_cm-1": 117, "symmetry": "T1", "relative_intensity": null, "raman_active": false, "kinetic_energy": "O 58%, Na 23%"}, {"frequency_cm-1": 130, "symmetry": "T2", "relative_intensity": 0, "raman_active": true, "kinetic_energy": "O 61%, Si 22%"}, {"frequency_cm-1": 145, "symmetry": "E", "relative_intensity": null, "raman_active": true, "kinetic_energy": "Na 47%, O 38%"}, {"frequency_cm-1": 156, "symmetry": "T2", "relative_intensity": 0, "raman_active": true, "kinetic_energy": "Na 82%"}, {"frequency_cm-1": 175, "symmetry": "A1", "relative_intensity": null, "raman_active": true, "kinetic_energy": "Na 84%, O 16%"}, {"frequency_cm-1": 175, "symmetry": "T1", "relative_intensity": null, "raman_active": false, "kinetic_energy": "Na 65%, O 35%"}, {"frequency_cm-1": 176, "symmetry": "E", "relative_intensity": null, "raman_active": true, "kinetic_energy": "Na 99%"}, {"frequency_cm-1": 181, "symmetry": "T1", "relative_intensity": null, "raman_active": false, "kinetic_energy": "Na 47%, Cl 33%"}, {"frequency_cm-1": 189, "symmetry": "T2", "relative_intensity": 1, "raman_active": true, "kinetic_energy": "Na 74%, Cl 21%"}, {"frequency_cm-1": 201, "symmetry": "A2", "relative_intensity": null, "raman_active": false, "kinetic_energy": "Na 71%"}, {"frequency_cm-1": 201, "symmetry": "T1", "relative_intensity": null, "raman_active": false, "kinetic_energy": "O 43%, Na 41%"}, {"frequency_cm-1": 205, "symmetry": "T2", "relative_intensity": 14, "raman_active": true, "kinetic_energy": "Na 59%, O 29%"}, {"frequency_cm-1": 222, "symmetry": "A2", "relative_intensity": null, "raman_active": false, "kinetic_energy": "Al 29%, Na 26%, Si 25%"}, {"frequency_cm-1": 233, "symmetry": "T1", "relative_intensity": null, "raman_active": false, "kinetic_energy": "O 56%, Na 19%, Si 18%"}, {"frequency_cm-1": 238, "symmetry": "E", "relative_intensity": null, "raman_active": true, "kinetic_energy": "Na 51%, O 39%"}, {"frequency_cm-1": 240, "symmetry": "T2", "relative_intensity": 0, "raman_active": true, "kinetic_energy": "O 39%, Al 24%, Si 20%"}, {"frequency_cm-1": 269, "symmetry": "T1", "relative_intensity": null, "raman_active": false, "kinetic_energy": "O 64%, Na 21%"}, {"frequency_cm-1": 271, "symmetry": "A1", "relative_intensity": null, "raman_active": true, "kinetic_energy": "O 85%, Na 15%"}, {"frequency_cm-1": 281, "symmetry": "T1", "relative_intensity": null, "raman_active": false, "kinetic_energy": "O 82%"}, {"frequency_cm-1": 294, "symmetry": "E", "relative_intensity": null, "raman_active": true, "kinetic_energy": "O 84%"}, {"frequency_cm-1": 297, "symmetry": "T2", "relative_intensity": 2, "raman_active": true, "kinetic_energy": "O 86%"}, {"frequency_cm-1": 350, "symmetry": "T1", "relative_intensity": null, "raman_active": false, "kinetic_energy": "O 78%"}, {"frequency_cm-1": 357, "symmetry": "A2", "relative_intensity": null, "raman_active": false, "kinetic_energy": "O 82%"}, {"frequency_cm-1": 369, "symmetry": "T2", "relative_intensity": 0, "raman_active": true, "kinetic_energy": "O 68%, Al 28%"}, {"frequency_cm-1": 407, "symmetry": "T1", "relative_intensity": null, "raman_active": false, "kinetic_energy": "O 48%, Al 35%"}, {"frequency_cm-1": 408, "symmetry": "E", "relative_intensity": null, "raman_active": true, "kinetic_energy": "O 62%, Al 28%"}, {"frequency_cm-1": 410, "symmetry": "T2", "relative_intensity": 1, "raman_active": true, "kinetic_energy": "O 65%, Al 22%"}, {"frequency_cm-1": 431, "symmetry": "T2", "relative_intensity": 39, "raman_active": true, "kinetic_energy": "O 54%, Al 32%"}, {"frequency_cm-1": 460, "symmetry": "T2", "relative_intensity": 14, "raman_active": true, "kinetic_energy": "O 67%, Si 25%"}, {"frequency_cm-1": 469, "symmetry": "A1", "relative_intensity": null, "raman_active": true, "kinetic_energy": "O 99%"}, {"frequency_cm-1": 480, "symmetry": "E", "relative_intensity": null, "raman_active": true, "kinetic_energy": "O 86%"}, {"frequency_cm-1": 499, "symmetry": "E", "relative_intensity": null, "raman_active": true, "kinetic_energy": "O 94%"}, {"frequency_cm-1": 511, "symmetry": "A2", "relative_intensity": null, "raman_active": false, "kinetic_energy": "O 94%"}, {"frequency_cm-1": 571, "symmetry": "T1", "relative_intensity": null, "raman_active": false, "kinetic_energy": "O 50%, Al 39%"}, {"frequency_cm-1": 612, "symmetry": "E", "relative_intensity": null, "raman_active": true, "kinetic_energy": "Al 38%, O 37%, Si 26%"}, {"frequency_cm-1": 634, "symmetry": "T1", "relative_intensity": null, "raman_active": false, "kinetic_energy": "O 60%, Si 27%"}, {"frequency_cm-1": 674, "symmetry": "T2", "relative_intensity": 12, "raman_active": true, "kinetic_energy": "Al 50%, Si 26%, O 25%"}, {"frequency_cm-1": 702, "symmetry": "A2", "relative_intensity": null, "raman_active": false, "kinetic_energy": "Al 49%, Si 27%, O 24%"}, {"frequency_cm-1": 718, "symmetry": "T2", "relative_intensity": 7, "raman_active": true, "kinetic_energy": "Al 36%, Si 32%, O 32%"}, {"frequency_cm-1": 737, "symmetry": "T1", "relative_intensity": null, "raman_active": false, "kinetic_energy": "Al 38%, O 36%, Si 26%"}, {"frequency_cm-1": 738, "symmetry": "T2", "relative_intensity": 17, "raman_active": true, "kinetic_energy": "Al 38%, O 35%, Si 27%"}, {"frequency_cm-1": 960, "symmetry": "A2", "relative_intensity": null, "raman_active": false, "kinetic_energy": "O 67%, Si 30%", "motion": "stretches Si–O"}, {"frequency_cm-1": 970, "symmetry": "T2", "relative_intensity": 100, "raman_active": true, "kinetic_energy": "O 70%, Si 27%", "motion": "stretches Si–O"}, {"frequency_cm-1": 977, "symmetry": "T2", "relative_intensity": 98, "raman_active": true, "kinetic_energy": "O 69%, Si 28%", "motion": "stretches Si–O"}, {"frequency_cm-1": 983, "symmetry": "A1", "relative_intensity": null, "raman_active": true, "kinetic_energy": "O 100%", "motion": "stretches Si–O"}, {"frequency_cm-1": 989, "symmetry": "T1", "relative_intensity": null, "raman_active": false, "kinetic_energy": "O 71%, Si 26%", "motion": "stretches Si–O"}, {"frequency_cm-1": 991, "symmetry": "T2", "relative_intensity": 4, "raman_active": true, "kinetic_energy": "O 69%, Si 28%", "motion": "stretches Si–O"}, {"frequency_cm-1": 1012, "symmetry": "E", "relative_intensity": null, "raman_active": true, "kinetic_energy": "O 89%", "motion": "stretches Si–O"}, {"frequency_cm-1": 1022, "symmetry": "T1", "relative_intensity": null, "raman_active": false, "kinetic_energy": "O 85%", "motion": "stretches Si–O"}, {"frequency_cm-1": 1060, "symmetry": "E", "relative_intensity": null, "raman_active": true, "kinetic_energy": "O 69%, Si 29%", "motion": "stretches Si–O"}, {"frequency_cm-1": 1080, "symmetry": "T1", "relative_intensity": null, "raman_active": false, "kinetic_energy": "O 69%, Si 31%", "motion": "stretches Si–O"}]}, "structure": {"cell": {"a": 8.867}, "sites": [["Na", "8e", 0.1771, 0.1771, 0.1771], ["Al", "6c", 0.25, 0.5, 0], ["Si", "6d", 0.25, 0, 0.5], ["O", "24i", 0.0641, 0.3612, 0.649], ["Cl", "2a", 0, 0, 0]], "relaxed_in": "r²SCAN", "starting_structure": "a measured one from the Crystallography Open Database"}, "ground_state": {"method": "r²SCAN", "program": "dft", "energy_above_hull_meV_per_atom": 0, "magnetic_order": "none"}, "notes_on_the_results": {"notes": ["The second strongest line, at 977 cm⁻¹, is 98% as strong as the strongest, so a small error could make them change places.", "The Born charges, as means over directions and each element's atoms, are 1.04 for Na, 2.59 for Al, 2.99 for Si, −1.66 for O and −1.01 for Cl. A line's dipole needn't follow from the mean Born charges, since their principal values run from −2.52 to −1.15 for O. A flat surface's strongest phonon polariton, at which the permittivity is −1, lies at 1040 cm⁻¹.", "The remaining notes are on the crystal's structure and ground state.", "Learned potentials relaxed some other structures of this formula and put them higher, and DFT didn't calculate them, so one may still be lower."]}, "run_times": {"this_property": ["r²SCAN DFPT Γ-point phonons, permittivity and Born charges with their ground state (46 atoms, 3×3×3 k-mesh, further k-points of its own for the field's response): 93 s on 16 vCPUs (AMD EPYC)."]}}